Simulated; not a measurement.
{"property": "binding of a point defect to a dislocation", "host": "AlAs", "host_structure": "zinc-blende", "dislocation": "30° Shockley partial", "burgers_vector": "1/6⟨112⟩, 2.32 Å long", "line": "⟨110⟩", "glide_plane": "{111}", "core": "As core", "form": "glide set, with its core atoms paired along the line", "defect": "B in place of Al", "series": ["Substitutes for Al, and its vacancy, at the 30° Shockley partial (As core) in AlAs, by defect", "B in place of Al at the dislocations of AlAs, by dislocation"], "definition": "The defect's energy in the perfect crystal less that at its best place found at the core, each over the same cell without it, so that a positive value means attraction. The defect is defined by the atoms added and removed, and may take any shape. The main value has the Fermi level at the middle of each method's own gap, and on each side the charge that HSE06 makes stable there, among those found. The cores' own bands keep their filling.", "cell": "A periodic cell of 576 atoms, 16.1 Å long along the line, has two straight dislocations of opposite sign, joined by a ribbon of intrinsic stacking fault. Each lies 19 Å from the nearest other, and the cell was strained to cancel its mean stress, except along the line. The two cores are chemically unlike, and can carry opposite charges, which shifts each one's electrostatic potential. One dislocation takes the defect.", "method": "Plane-wave PAW DFT in our DFT code, at 0 K, with no vibrations or spin–orbit coupling. Every run has a cutoff of 330 eV (the middle of its fade, and below the program's default for many elements), with our DFT code's larger frozen core for As, and Gaussian smearing of 0.01 eV. r²SCAN relaxed the structures, at its own lattice. The values in HSE06 and a dielectric-dependent r²SCAN hybrid (12.1% exact exchange, which is 1/ε∞ in r²SCAN) are single points on those. Each supercell's energy follows our DFT code's search for lower electronic states, magnetic ones included. The reference is a perfect supercell of 576 atoms with the same length along the line. Forces are under 0.02 eV/Å, at the k-point (¼, ¼, ¼). Charged cells have Kumagai and Oba's correction, with r²SCAN's static permittivity (a mean of 10.3), and the two cells are aligned by the potential at the atoms farthest from the cores. A charge counts only where our own test finds its carriers bound to the defect, and not spread through the cell or along a core. A carrier that only a hybrid's own relaxation would trap is missed.", "search": "At the core the learned potential PET-MAD made 67 relaxations, from unlike sites and from random leaps. At each charge of the main search another learned potential relaxed 47 starts. DFT relaxed 16 structures: the lowest of those and some sites picked for their strain or bonding, and at other charges its own lowest and some with a bond opened. The perfect crystal was searched likewise, with 6 in DFT.", "known_errors": "This kind of calculation missed its small check against measurements. In Si, r²SCAN binds neutral O 44% and neutral B 90% more strongly than measured, and neutral Au 53% more weakly, though measurements average over sites. A weaker check of sites, mostly against images of nitride alloys, passed with 9 of 10: in eight cases in GaN, AlN and diamond (four from one experiment) r²SCAN puts the solute on the observed side of the core, as its size alone would, and in GaN it picks the dislocation that gathers more Al, but not the one that gathers more Mg. Binding energies in other hosts, and the charge levels, are unchecked. In 15 repeats, a cell with 1.8 times the atoms changed r²SCAN's binding by 0.025 eV (3%) on average, and by up to 0.08 eV (20%) for a charged dopant in GaAs. In 5, a longer line changed it by 0.016 eV (1%) on average. In 29 random cases, two searches from different seeds, one twice as wide and neither with exchanges of atoms, gave main values within 0.05 eV in 25. For a vacancy and an interstitial in SiC they differed by 0.6 and 0.7 eV (19 and 66%). In 6 cases the energy at some charge differed by over 0.1 eV, so the other charges and the levels are less sure. On 67 bindings in 14 semiconductors, r²SCAN in VASP differed by 0.024 eV (2%) on average, and at most by 0.18 eV (43%), for Cu in InP. That leaves out five in which VASP ended in another spin state, and those in which it gave no value. In 58 tests of r²SCAN, PBEsol and RPBE on small cells, these settings gave forces within 0.5% of those at 600 eV with the default cores.", "charge": {"at_the_core": 0, "in_the_perfect_crystal": 0}, "binding_energy_eV": {"r²SCAN": 0.31, "HSE06": 0.32, "dielectric-dependent r²SCAN hybrid": 0.32}, "agreement": "All find attraction. They span 0.01 eV, or 3% of their mean size.", "by_charge": {"+2": {"r²SCAN at the core": "changes the other dislocation's bonds, probably by passing carriers to it", "r²SCAN in the perfect crystal": "leaves holes in a band"}, "0": {"r²SCAN at the core": "4 As at 2.12–2.18 Å, 0.0 μB", "r²SCAN in the perfect crystal": "4 As at 2.17–2.18 Å, 0.0 μB", "binding_eV": {"r²SCAN": 0.31, "HSE06": 0.32}}, "−2": {"r²SCAN at the core": "4 As at 2.12–2.18 Å, 0.0 μB, but not stable while the clean core is neutral, so the core itself may hold these carriers", "r²SCAN in the perfect crystal": "leaves electrons in a band"}}, "charge_levels": {"about": "Transitions between the charges that count, in eV above the perfect crystal's valence edge, so with no shallow, hydrogen-like ones. HSE06 has only the charges that r²SCAN makes stable in or near its gap, at the core or in the crystal. The core's are given only within the window in which the clean core stays neutral, as judged by the clean array's bands and by opening a bond to trap two carriers.", "r²SCAN": {"crystal's_gap": 1.81, "in_the_perfect_crystal": "none found", "window": [0.69, 1.05], "at_the_core": "none found", "binding_eV_with_the_Fermi_level_at_the_window's_ends": [0.31, 0.35]}, "HSE06": {"crystal's_gap": 2.09, "in_the_perfect_crystal": "none found", "window": [0.68, 1.34], "at_the_core": "none found", "binding_eV_with_the_Fermi_level_at_the_window's_ends": [0.32, 0.37]}}, "by_place": {"about": "r²SCAN's binding at each unlike place that it relaxed, with the charge 0 there and in the perfect crystal. It leaves out 1 where the defect didn't hold that charge or the other dislocation changed, which may be lower.", "columns": ["x from the core's middle (Å)", "y", "the clean site's volume (% over the crystal's)", "nearest atoms", "binding (eV)"], "rows": [[1.0, -6.6, -2.7, "4 As at 2.12–2.18 Å", 0.31], [-0.3, -3.3, 0.0, "4 As at 2.11–2.25 Å", 0.26], [-0.2, -3.3, 0.6, "4 As at 2.15–2.18 Å", 0.22], [1.9, 0.0, -0.8, "4 As at 2.12–2.24 Å", 0.2], [-8.9, 10.0, 0.1, "4 As at 2.17–2.18 Å", -0.01, "between the dislocations"], [1.9, 0.0, 7.8, "4 As at 2.17–2.24 Å", -0.33]]}, "structures_in_r²SCAN": {"about": "Of the main states. Atoms are given in Å from the guest, with z along the line, and at the core y normal to {111}. The crystal's nearest neighbours are 2.46 Å apart. A Löwdin charge depends on its basis, and suits only a comparison of the two places.", "clean_core": {"period_ang": 8.03, "in_8.03_ang_of_line": {"rings_of_3_4_5_or_7_atoms": {"5": 3}, "atoms_without_their_four_usual_neighbours": {"As bonded to 3 Al and 1 As": 2}}, "shortest_and_longest_bonds_ang": {"Al–As": [2.41, 2.55], "As–As": [2.53, 2.53]}, "least_and_greatest_bond_angle_deg": [91, 125]}, "at_the_core": {"ang_from_the_core's_middle": 6.6, "side": "the extra half-plane's (compressed)", "clean_site's_Voronoi_volume_percent_over_the_crystal's": -2.7, "clean_site's_neighbours": {"As": 4}, "electron's_potential_energy_at_the_clean_site_over_the_far_atoms'_eV": 0.05, "nearest_atoms": "4 As at 2.12–2.18 Å", "ang_off_its_site": 0.06, "host_atoms_that_moved_over_0.3_bonds": 0, "Lowdin_charge_e": -0.35, "moment_added_to_the_cell_muB": 0.0, "atoms": ["B 0.00 0.00 0.00", "As 0.01 2.12 -0.01", "As 1.01 -0.66 1.77", "As -2.06 -0.67 0.09", "As 1.00 -0.66 -1.82", "Al 3.37 0.09 1.83", "Al 1.12 -3.14 1.93", "Al -1.19 3.16 -1.86", "Al -1.16 3.16 1.90", "Al -2.27 -3.14 0.08", "Al -3.42 0.03 -1.84", "Al 1.12 -3.13 -2.01", "Al -0.05 0.10 3.93", "Al -0.06 0.11 -3.94", "Al 2.22 3.25 -0.19", "Al 3.36 0.08 -2.10", "Al -3.41 0.05 2.09"]}, "in_the_perfect_crystal": {"nearest_atoms": "4 As at 2.17–2.18 Å", "ang_off_its_site": 0.0, "host_atoms_that_moved_over_0.3_bonds": 0, "Lowdin_charge_e": -0.33, "moment_added_to_the_cell_muB": 0.0, "relaxation_volume_from_the_cell's_pressure_ang3": -20.9, "atoms": ["B 0.00 0.00 0.00", "As 0.00 2.17 0.00", "As -2.05 -0.73 0.00", "As 1.02 -0.72 -1.78", "As 1.02 -0.72 1.78", "Al -1.14 3.20 1.97", "Al -1.14 3.20 -1.97", "Al -3.39 0.01 1.97", "Al -3.39 0.01 -1.97", "Al 2.28 3.20 0.00", "Al -2.26 -3.21 0.00", "Al 1.13 -3.21 -1.96", "Al 1.13 -3.21 1.96", "Al 3.41 0.01 1.96", "Al 3.41 0.01 -1.96", "Al -0.01 0.00 3.94", "Al -0.01 0.00 -3.94"]}}, "run_times": ["r²SCAN relaxation of the host alone in the dipole's cell, with a search for lower electronic states, in our DFT code (576 atoms): 28 s on one H100.", "a search of a defect's sites and shapes, with the learned potential PET-MAD, 2 runs (576 atoms): 118 to 137 s each on 16 vCPUs (Intel Xeon).", "r²SCAN relaxation of the defect in the dipole's cell, with a search for lower electronic states, in our DFT code, 16 runs (576 atoms): 27 to 128 s each on one H100.", "relaxations with a learned potential, and not DFT, 6 runs (576 atoms): 2 to 8 s each on one shared H100.", "r²SCAN relaxation of the host after the guest has left, in the dipole's cell, with a search for lower electronic states, in our DFT code (576 atoms): 41 s on one H100.", "HSE06 single point of the defect in the dipole's cell, with a search for lower electronic states, in our DFT code, 2 runs (576 atoms): 54 to 57 s each on one H100.", "HSE06 single point of the host alone in the dipole's cell, with a search for lower electronic states, in our DFT code (576 atoms): 48 s on one H100.", "r²SCAN relaxation of carriers that the clean core traps, in the dipole's cell, with a search for lower electronic states, in our DFT code, 2 runs (576 atoms): 32 to 42 s each on one H100.", "HSE06 single point of carriers that the clean core traps, in the dipole's cell, with a search for lower electronic states, in our DFT code (576 atoms): 60 s on one H100.", "dielectric-dependent r²SCAN hybrid single point of the defect in the dipole's cell, with a search for lower electronic states, in our DFT code (576 atoms): 68 s on one H100.", "dielectric-dependent r²SCAN hybrid single point of the host alone in the dipole's cell, with a search for lower electronic states, in our DFT code (576 atoms): 67 s on one H100.", "r²SCAN relaxation of the host alone in the perfect supercell, with a search for lower electronic states, in our DFT code (576 atoms): 24 s on one H100.", "r²SCAN relaxation of the defect in the perfect supercell, with a search for lower electronic states, in our DFT code, 6 runs (576 atoms): 26 to 39 s each on one H100.", "HSE06 single point of the defect in the perfect supercell, with a search for lower electronic states, in our DFT code (576 atoms): 51 s on one H100.", "HSE06 single point of the host alone in the perfect supercell, with a search for lower electronic states, in our DFT code (576 atoms): 50 s on one H100.", "dielectric-dependent r²SCAN hybrid single point of the defect in the perfect supercell, with a search for lower electronic states, in our DFT code (576 atoms): 70 s on one H100.", "dielectric-dependent r²SCAN hybrid single point of the host alone in the perfect supercell, with a search for lower electronic states, in our DFT code (576 atoms): 72 s on one H100."]}